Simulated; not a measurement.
{"formula": "Ba4Se3S", "space_group": "Pmmm", "property": "effective masses", "method": {"name": "r²SCAN+rVV10 without spin–orbit coupling or phonons, as the bare bands' conductivity masses, averaged over each edge's carriers at 300 K", "program": "The DFT code and BoltzTraP2 26.3.1", "known_error": "In our tests against HSE06 with spin–orbit coupling, r²SCAN's mean masses were 8% off for the electrons of 12 semiconductors and 13% off for the holes of nine, which were mostly too light."}, "notes": ["A carrier's mass is the harmonic mean over directions.", "The distance to the next band is the least at one k-point, among the states within 0.1 eV of the edge.", "Coordinates of k are in the reciprocal axes of the conventional cell.", "The remaining notes are on the crystal's structure and ground state.", "The gap in r²SCAN+rVV10 is typically 20 to 30% too narrow, by our tests."], "values": {"electron_mass_mₑ": 0.43, "electron_masses_by_direction_mₑ": {"along b": 0.42, "along a": 0.43, "along c": 0.44}, "electron_density_of_states_mass_mₑ": 0.98, "effective_density_of_conduction_states_at_300_K_per_cm3": 2.4e+19, "conduction_bottom_at": "zone-boundary point k = (0.5, 0, 0)", "distance_to_the_next_conduction_band_eV": 0.0, "hole_mass_mₑ": 0.85, "hole_masses_by_direction_mₑ": {"along b": 0.59, "along c": 1.1, "along a": 1.1}, "hole_density_of_states_mass_mₑ": 2.1, "effective_density_of_valence_states_at_300_K_per_cm3": 7.8e+19, "valence_top_at": "Γ", "distance_to_the_next_valence_band_eV": 0.0}, "structure": {"cell": {"a": 4.632, "b": 6.559, "c": 9.273}, "sites": [["Ba", "1a", 0, 0, 0], ["Ba", "1c", 0, 0, 0.5], ["Ba", "2t", 0.5, 0.5, 0.2571], ["Se", "1e", 0, 0.5, 0], ["Se", "2s", 0.5, 0, 0.2514], ["S", "1g", 0, 0.5, 0.5]], "relaxed_in": "r²SCAN+rVV10", "starting_structure": "a calculated one from the Open Quantum Materials Database"}, "ground_state": {"method": "r²SCAN+rVV10", "program": "dft", "energy_above_hull_meV_per_atom": 6, "magnetic_order": "none"}, "notes_on_the_results": {"notes": ["The conduction band comes within 0.02 eV of its bottom at Γ too.", "Two bands meet at the conduction bottom, to within 5 meV.", "Two bands meet at the valence top, to within 5 meV."]}, "run_times": {"this_property": ["r²SCAN+rVV10 single point with band energies (8 atoms, 36 k-points, bands at 45 k-points): 12 s on 4 vCPUs (AMD EPYC).", "r²SCAN+rVV10 single point with band energies, 5 runs (8 atoms, 36 k-points): from 8 s (bands at 205 k-points) to 15 s (bands at 320 k-points) on 16 vCPUs (AMD EPYC), summing to 53 s.", "BoltzTraP2, band interpolation and Boltzmann transport (8 atoms, 8 bands, 721 irreducible k-points): 21 s on 4 vCPUs (AMD EPYC).", "Together these used 16 vCPU-minutes."]}}